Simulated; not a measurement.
{"formula": "SrAuGa2Al", "space_group": "Imm2", "property": "Mössbauer parameters", "of": {"nucleus": "197Au"}, "method": {"name": "r²SCAN", "program": "dft", "known_error": "Those of linear gold(I) were 11 to 38% too small, and those of square-planar gold(III) up to 1.9 mm/s off, most of all where the measured one is near zero."}, "notes": ["Spin–orbit coupling is left out, which can move the gradients at and beside Au. In our tests it moved some heavy elements' by next to nothing, and Bi's in Bi₂Se₃ by over half.", "The line was fitted to shifts from −1.47 to +2.45 mm/s, so one outside that range may be further off."], "structure": {"cell": {"a": 4.279, "b": 4.341, "c": 11.285}, "sites": [["Sr", "2a", 0, 0, 0], ["Au", "2a", 0, 0, 0.3784], ["Ga", "2a", 0, 0, 0.6099], ["Ga", "2b", 0, 0.5, 0.2459], ["Al", "2b", 0, 0.5, 0.7489]], "relaxed_in": "r²SCAN", "starting_structure": "a calculated one from the Alexandria database"}, "values": {"sites": {"Au": {"isomer_shift_mm_per_s": null, "quadrupole_splitting_mm_per_s": -1.01, "Vzz_1e21_V_per_m2": -9.5, "asymmetry": 0.08, "Vzz_axis": "along c (towards a neighbouring Ga)"}}}, "ground_state": {"method": "r²SCAN", "program": "dft", "energy_above_hull_meV_per_atom": 0, "magnetic_order": "none"}, "notes_on_the_results": {"notes": ["The parameters are for atoms at rest. Velocities are for the γ ray of 77.3 keV. The splitting has the sign of eQVzz, for the ground level's tabulated quadrupole moment Q of +547 mb (Stone, IAEA, INDC(NDS)-0833, 2021).", "At Au the isomer shift comes out as +4.71 mm/s.", "By Löwdin's projections in the DFT code, Au's d orbitals hold 9.56 electrons, and dxy + dx²−y² − (dxz + dyz)/2 − dz² is 0.00, with z along the axis of Vzz. These counts move charge from anions to cations, so they compare only between sites with like neighbours, and to about 0.03 electron. A positive imbalance makes Vzz more positive, but uneven p orbitals, which aren't counted, often outweigh it.", "The isomer shift is against a source in Pt, from the density at the nucleus by a straight line that is fitted to the measured shifts of 12 sites. It misses those by nearly a fifth of their range, so the shift isn't given as a value."]}, "run_times": {"this_property": ["r²SCAN single point with electric field gradients (5 atoms, 3,840 k-points): 1.7 min on 4 vCPUs (Intel Xeon).", "r²SCAN single point with electric field gradients on a coarser k-mesh as a check (5 atoms, 1,920 k-points): 64 s on 4 vCPUs (Intel Xeon).", "r²SCAN single point (5 atoms, 864 k-points): 29 s on 4 vCPUs (AMD EPYC).", "Together these used 13 vCPU-minutes."]}}